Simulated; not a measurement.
{"formula": "FeInTeO6", "space_group": "P4_2nm", "property": "band gap", "method": {"name": "HSE06, without phonons or spin–orbit coupling, but for the values that name the coupling", "program": "dft", "known_error": "In our tests on 44 magnetic insulators of 3d metals, HSE06 missed the measured gap, mostly an edge of absorption, by 0.7 eV on average, and was usually too wide."}, "notes": ["Whether the gap is direct is judged in the zone of the magnetic cell, which is twice as large as the crystal's primitive cell and folds its bands.", "Excitations within a partly filled d shell can absorb light far below this gap.", "That is with the moments along c, and is only an estimate, since a magnet's band edges may be other states in the two methods.", "The remaining notes are on the crystal's structure and ground state.", "r²SCAN+U can choose the wrong magnetic order, or give one to a crystal that really has none."], "values": {"band_gap_eV": 3.4, "gap_type": "direct", "least_direct_gap_eV": 3.4, "band_gap_with_spin_orbit_eV": 3.41, "sizes_of_the_largest_moments_within_atomic_spheres_μB": {"Fe": 4.09}}, "structure": {"cell": {"a": 4.716, "c": 9.378}, "sites": [["Fe", "2a", 0, 0, 0], ["In", "2a", 0, 0, 0.3302], ["Te", "2a", 0, 0, 0.6645], ["O", "4c", 0.182, 0.182, 0.8249], ["O", "4c", 0.1966, 0.1966, 0.5135], ["O", "4c", 0.2101, 0.2101, 0.1571]], "relaxed_in": "r²SCAN+U (U = 2.5 eV on Fe)", "starting_structure": "a calculated one from the Alexandria database"}, "ground_state": {"method": "r²SCAN+U", "program": "dft", "energy_above_hull_meV_per_atom": 25, "band_gap_eV": 2.28, "band_gap_with_spin_orbit_eV": 2.28, "magnetic_order": "antiferromagnetic"}, "notes_on_the_results": {"notes": ["The gap with spin–orbit coupling is HSE06's, plus the 0.01 eV that the coupling adds to the gap in r²SCAN+U on this structure."]}, "run_times": {"this_property": ["HSE06 single point with band energies (36 atoms, 45 k-points, bands at 8 k-points, spin-polarised): 2.0 min on 32 vCPUs (AMD EPYC)."]}}